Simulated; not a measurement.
{"formula": "Sc4BiSb2Te", "space_group": "P2/m", "property": "plasma frequency and Fermi velocity", "method": {"name": "r²SCAN+rVV10", "program": "The DFT code and BoltzTraP2 26.3.1", "known_error": "In our tests on 28 metals, its plasma frequencies missed the measured ones by 13% in the median and were mostly too high, most of all in the magnets Fe and FeSn, at 1.7 and 2.6 times the measured."}, "notes": ["BoltzTraP2 interpolated the bands from 732 irreducible k-points. The sums over the Fermi surface are at 300 K, without spin–orbit coupling. The plasma frequency is Drude's, unscreened. All electrons are taken to have one mean free path λ, which isn't calculated. Correlations that make electrons heavier are left out."], "structure": {"cell": {"a": 7.212, "b": 4.16, "c": 7.217, "beta": 109.35}, "sites": [["Sc", "2m", 0.2451, 0, 0.7402], ["Sc", "2n", 0.2516, 0.5, 0.2581], ["Bi", "1a", 0, 0, 0], ["Sb", "1f", 0, 0.5, 0.5], ["Sb", "1g", 0.5, 0, 0.5], ["Te", "1e", 0.5, 0.5, 0]], "relaxed_in": "r²SCAN+rVV10", "starting_structure": "a calculated one from the Alexandria database"}, "values": {"plasma_frequency_eV": 3.42, "rms_fermi_velocity_1e5_m_per_s": 6.18, "resistivity_times_mean_free_path_1e-16_ohm_m2": 26.2, "lowest_plasma_frequency_eV": 3.37, "highest_plasma_frequency_eV": 3.47, "resistivity_times_mean_free_path_along_best_axis_1e-16_ohm_m2": 25.6, "resistivity_times_mean_free_path_along_worst_axis_1e-16_ohm_m2": 27.0}, "ground_state": {"method": "r²SCAN+rVV10", "program": "dft", "energy_above_hull_meV_per_atom": 12, "magnetic_order": "none"}, "notes_on_the_results": {"notes": ["The plasma frequency is 3.47 eV along b, 3.42 at 8° from a and 3.37 at 8° from the normal to the ab plane, with a root mean square of 3.42. On their own k-mesh, these sums have 0.30 states per eV and atom at the Fermi level.", "The resistivity times λ is 25.6 × 10⁻¹⁶ Ω m² along b, 26.0 at 16° from the normal to the bc plane and 27.0 at 16° from c, with a harmonic mean of 26.2."]}, "run_times": {"this_property": ["r²SCAN+rVV10 single point with band energies, 5 runs (8 atoms, 240 k-points): from 11 s (bands at 104 k-points) to 22 s (bands at 320 k-points) on 16 vCPUs (AMD EPYC), summing to 78 s.", "BoltzTraP2, band interpolation and Boltzmann transport, 3 runs (8 atoms, 6 bands): from 3 s (104 irreducible k-points) to 4 s (732 irreducible k-points) on 4 vCPUs (AMD EPYC), summing to 10 s.", "Together these used 21 vCPU-minutes."]}}